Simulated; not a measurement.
{"formula": "InSe", "space_group": "Pnnm", "property": "lattice thermal conductivity", "of": {"temperature_K": 600}, "method": {"name": "the phonons' Boltzmann equation with three-phonon, four-phonon and isotope scattering, and wave-like tunnelling between branches, on forces from r²SCAN+rVV10", "program": "The DFT code, phono3py 4.13 and FourPhonon 1.3, with our own scripts for the force constants", "known_error": "In our test of r²SCAN near 300 K on 44 crystals that are bonded in three dimensions, it lay typically 13% above single crystals' measured values and 50% above polycrystals', and one in ten was off by a factor of 2."}, "notes": ["The conductivity is a mean over directions, for the perfect lattice as it is at 0 K, whether or not that survives to this temperature.", "The force constants were fitted to the forces in 140 randomly displaced supercells, with Born charges found by perturbation theory with r²SCAN.", "The strongest bonds set the cubic forces' share, which says little of a loosely held atom.", "The carriers' medians are weighted by the heat that each mode carries, and that of the free path needn't be the product of the other two. These medians follow whichever modes still carry the heat, so more scattering can raise them.", "Branches are counted from the lowest at each wavevector.", "The phonons' mesh has 1,275 wavevectors, and a listed mode's share of the heat is that of all its equivalent wavevectors together. The modes nearest Γ also stand for the longer waves that the mesh misses, so their shares, and those of the lowest frequencies, depend on the mesh.", "Tunnelling between branches is in the conductivity, and is left out of the shares of the heat and of the medians.", "Wavevectors q are in the reciprocal axes of the conventional cell."], "caution": "The crystal's structure or ground state is in some doubt; see the notes after the results.", "values": {"conductivity_W_per_m_K": 1.9, "conductivity_by_axis_W_per_m_K": {"a": 1.2, "b": 2.1, "c": 2.3}, "isotopically_pure_conductivity_W_per_m_K": 1.9, "conductivity_in_100_nm_grains_W_per_m_K": 1.4, "conductivity_by_axis_within_one_100_nm_grain_W_per_m_K": {"a": 0.83, "b": 1.6, "c": 1.7}, "frequency_below_which_heat_is_carried_in_100_nm_grains_cm-1": {"50%": 39, "90%": 89}, "percent_of_heat_by_the_lowest_three_branches_in_100_nm_grains": 62, "lattice_thermal_diffusivity_mm2_per_s": 1.2, "isochoric_heat_capacity_MJ_per_m3_K": 1.56, "heat_carriers": {"median_free_path_nm": 24, "median_speed_km_per_s": 1.8, "median_lifetime_ps": 13, "percent_of_heat_capacity_that_carries_half_the_heat": 0.98}, "frequency_below_which_heat_is_carried_cm-1": {"50%": 32, "90%": 77}, "percent_of_heat_by_frequency_cm-1": {"0 to 20": 26, "20 to 40": 37, "40 to 60": 21, "60 to 80": 7, "80 to 100": 2, "100 to 120": 1, "120 to 140": 1, "over 140": 5}, "percent_of_heat_by_branch": {"1": 26, "2": 23, "3": 23, "4": 6, "5": 6, "6": 2, "7 to 24": 15}, "modes_that_carry_the_most_heat": [{"branch": 3, "at": "q = (0, 0, 1/17)", "equivalent_wavevectors": 2, "frequency_cm-1": 16, "speed_km_per_s": 3.3, "lifetime_ps": 89, "percent_of_heat": 2.9}, {"branch": 3, "at": "q = (1/15, 0, 1/17)", "equivalent_wavevectors": 4, "frequency_cm-1": 21, "speed_km_per_s": 3.2, "lifetime_ps": 42, "percent_of_heat": 2.2}, {"branch": 3, "at": "q = (1/15, 1/5, 1/17)", "equivalent_wavevectors": 8, "frequency_cm-1": 32, "speed_km_per_s": 3.2, "lifetime_ps": 20, "percent_of_heat": 2.2}, {"branch": 3, "at": "q = (0, 1/5, 1/17)", "equivalent_wavevectors": 4, "frequency_cm-1": 29, "speed_km_per_s": 3.6, "lifetime_ps": 26, "percent_of_heat": 2.1}, {"branch": 3, "at": "q = (1/15, 0, 0)", "equivalent_wavevectors": 2, "frequency_cm-1": 11, "speed_km_per_s": 2.2, "lifetime_ps": 130, "percent_of_heat": 1.9}, {"branch": 1, "at": "q = (1/15, 1/5, 1/17)", "equivalent_wavevectors": 8, "frequency_cm-1": 14, "speed_km_per_s": 2.0, "lifetime_ps": 44, "percent_of_heat": 1.9}, {"branch": 2, "at": "q = (0, 0, 1/17)", "equivalent_wavevectors": 2, "frequency_cm-1": 9, "speed_km_per_s": 1.9, "lifetime_ps": 180, "percent_of_heat": 1.8}, {"branch": 2, "at": "q = (1/15, 0, 1/17)", "equivalent_wavevectors": 4, "frequency_cm-1": 14, "speed_km_per_s": 2.0, "lifetime_ps": 78, "percent_of_heat": 1.6}], "heat_capacity_weighted_anharmonic_linewidth_percent_of_frequency": 3.5, "cubic_forces_at_classical_thermal_displacements_percent_of_harmonic": 28, "four_phonon_percent_of_heat_carrying_phonons_scattering": 14, "tunnelling_percent_of_conductivity": 6}, "structure": {"cell": {"a": 4.604, "b": 11.074, "c": 4.125}, "sites": [["In", "4g", 0.114, 0.1176, 0], ["Se", "4g", 0.016, 0.6497, 0]], "relaxed_in": "r²SCAN+rVV10", "starting_structure": "a calculated one from the Alexandria database"}, "ground_state": {"method": "r²SCAN+rVV10", "program": "dft", "energy_above_hull_meV_per_atom": 16, "magnetic_order": "none"}, "notes_on_the_results": {"notes": ["The conductivity would be 18% higher without four-phonon scattering, and 2% lower in the relaxation-time approximation.", "Our own correction for the longest sound waves, which phono3py's mesh samples poorly, gives 11% of the conductivity.", "The grains' walls are taken to scatter every phonon. The conductivity in grains includes 0.12 W/(m K) of tunnelling, which was calculated again with the walls' scattering added to the modes' widths. The values by axis within one grain include tunnelling.", "Tunnelling isn't calculated again for the mean values without four-phonon scattering and with one isotope of each element, but is held at 0.12 W/(m K).", "By the fitted force constants, the lowest optical mode at Γ is 37 cm⁻¹, moving the atoms mostly along c, with 65% of its kinetic energy on In and 35% on Se; and the lowest mode of the waves that double the cell, at q = (0, 1/2, 0), is 25 cm⁻¹, moving the atoms mostly along c, with 62% of its kinetic energy on In and 38% on Se. Under 40 cm⁻¹ the fit can be off by tens of cm⁻¹, and can hide a weak instability. A mode can be low because its atoms are heavy, so these shares needn't show which atom is held most loosely.", "A separate calculation of its harmonic spectrum, by frozen waves, found no imaginary mode at its own wavevectors.", "The remaining notes are on the crystal's structure and ground state.", "The crystal lies 16 meV per atom above another structure of this formula, one from the Materials Project in space group R3m.", "At its size, the gap in r²SCAN+rVV10 is typically 20 to 40% too narrow, by our tests, and can be under half the real one."]}, "run_times": {"this_property": ["Drawing of randomly displaced supercells: 1 s on 4 vCPUs (AMD EPYC).", "r²SCAN+rVV10 single point, 116 runs: from 7 s (32 atoms, 2×2×2 k-mesh) to 32 s (40 atoms, 18 k-points) on 16 vCPUs (AMD EPYC), summing to 25 min.", "r²SCAN+rVV10 single point, 28 runs (24 atoms, 12 k-points): 17 to 29 s each on 4 vCPUs (AMD EPYC), summing to 11 min.", "r²SCAN DFPT permittivity and Born charges with their ground state (8 atoms, 72 k-points, 360-point k-mesh for the density and further k-points of its own for the field's response): 60 s on 16 vCPUs (AMD EPYC).", "phono3py and FourPhonon, phonon Boltzmann transport with three-phonon scattering and randomly sampled four-phonon processes, after a fit of force constants to given forces (8 atoms, 1,275 three-phonon q-points): 3.6 min on 16 vCPUs (AMD EPYC).", "Together these used 8.7 vCPU-hours."]}}